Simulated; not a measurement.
{"formula": "TlHgBr5", "space_group": "C2/c", "property": "orbital make-up of the electronic states", "method": {"name": "r²SCAN+rVV10, with Löwdin's projections of the states", "program": "our DFT code", "known_error": "In our tests on 61 crystals, our DFT code and VASP agreed within 0.05 eV on a centre and 1 point on a share nine times in ten, but another choice of orbitals often changes a share by 10 to 60% of itself, and typically moves a centre by 0.1 eV, or by 0.3 for an early metal's d and 0.7 for a metal's p."}, "notes": ["Our DFT code projects the states on free atoms' orbitals, made orthogonal by Löwdin's method, and our own script averages over energy, so counts and shares are approximate.", "A shell's centre is the mean energy of the middle 80% of its filled states, over all its element's atoms, and its marks are the means around their 10% and 90% points. Its count includes its share of the bonds, so a formally empty shell has one too.", "Energies are from the valence-band top, and states are counted down to −17 eV. A shell may have gaps between its marks, so its centre is a mean and needn't be a level. Weight in a distant band can pull a mark far out, and the centre too.", "The shares of the highest filled and the lowest empty state are means over any states that are degenerate with them. Those within 0.3 eV can differ, since a flatter band nearby can outweigh that state.", "The rest of the states lies in shells that aren't named, such as most elements' outer s, or in no orbital, as between the atoms. Most metals' empty p shells aren't projected on, so their neighbours' counts and shares take in part of that weight.", "These states are calculated without spin–orbit coupling, which would split Br 4p, Hg 5d and Tl 6p."], "caution": "The crystal's structure or ground state is in some doubt; see the notes after the results.", "structure": {"cell": {"a": 10.461, "b": 9.974, "c": 10.252, "beta": 115.5}, "sites": [["Tl", "4e", 0, 0.4235, 0.25], ["Hg", "4a", 0, 0, 0], ["Br", "4e", 0, 0.9184, 0.25], ["Br", "8f", 0.045, 0.2892, 0.482], ["Br", "8f", 0.216, 0.4112, 0.8536]], "relaxed_in": "r²SCAN+rVV10", "starting_structure": "a calculated one from the Alexandria database"}, "values": {"filled_shells": {"Tl 6s": {"electrons_per_atom": 1.2, "centre_eV": -6.22, "lower_mark_eV": -12.1, "upper_mark_eV": -4.5}, "Tl 6p": {"electrons_per_atom": 1.3, "centre_eV": null, "lower_mark_eV": null, "upper_mark_eV": -1.5}, "Hg 5d": {"electrons_per_atom": 10.0, "centre_eV": -5.74, "lower_mark_eV": -6.3, "upper_mark_eV": -4.7}, "Br 4p": {"electrons_per_atom": 5.4, "centre_eV": -1.57, "lower_mark_eV": -4.0, "upper_mark_eV": -0.5}}, "shares_within_0.3_eV_of_the_valence_band_top_percent": {"Br 4p": 90, "Hg 5d": 7, "Tl 6p": 1, "the rest": 2}, "shares_within_0.3_eV_of_the_conduction_band_bottom_percent": {"Br 4p": 46, "Tl 6s": 18, "Tl 6p": 1, "the rest": 34}, "shares_of_the_highest_filled_state_percent": {"Br 4p": 87, "Hg 5d": 11, "the rest": 2}, "shares_of_the_lowest_empty_state_percent": {"Br 4p": 44, "Tl 6s": 18, "the rest": 37}}, "ground_state": {"method": "r²SCAN+rVV10", "program": "our DFT code", "energy_above_hull_meV_per_atom": 94, "magnetic_order": "none"}, "notes_on_the_results": {"notes": ["Part of Tl 6p lies far down, among the s bands, which pull its lower mark down to −14.4 eV, and can pull its centre too, which comes out at −5.82 eV, so neither is given as a value.", "The remaining notes are on the crystal's structure and ground state.", "The crystal's relaxation moved far from the starting structure.", "At its size, the gap in r²SCAN+rVV10 is typically 20 to 40% too narrow, by our tests, and can be under half the real one."]}, "run_times": {"this_property": ["Our DFT code, r²SCAN+rVV10 single point with density of states (14 atoms, 100 k-points, 384-point k-mesh for the density of states): 71 s on 16 vCPUs (Intel Xeon)."]}}